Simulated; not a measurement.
{"formula": "NaTbGeO4", "space_group": "Pnma", "property": "band gap under pressure", "method": {"name": "r²SCAN, from cells of slightly less and more volume with the shape and atoms relaxed, at 0 K", "program": "our DFT code", "known_error": "In our tests of r²SCAN on nine mostly stiff crystals without moments, the gap's dE/d ln V was on average 1.0 eV from the measured one and its dE/dP 7 meV per GPa, though a soft crystal's error per GPa can be many times that; none of those tests used our PAW files with 4f in the core."}, "notes": ["With 4f held in the core, the band edges are those of the other electrons, and the real crystal may have a 4f level between them.", "The remaining notes are on the crystal's structure and ground state.", "Tb is calculated as trivalent, with its 4f electrons held in the core, so their moment and levels are left out. Its PAW file is pslibrary's, regenerated with an added f projector that was set by agreement with VASP.", "Tb's filled 4f level can really lie above the anions' bands, and narrow the gap greatly.", "The gap in r²SCAN is usually too narrow, unless a real 4f level lies inside it."], "values": {"gap_slope_with_pressure_meV_per_GPa": 34.4, "gap_slope_with_log_volume_eV": -3.3, "least_direct_gap_slope_with_log_volume_eV": -3.76, "hydrostatic_bulk_modulus_GPa": 96.0}, "structure": {"cell": {"a": 11.459, "b": 6.47, "c": 5.274}, "sites": [["Na", "4a", 0, 0, 0], ["Tb", "4c", 0.2223, 0.25, 0.4973], ["Ge", "4c", 0.4038, 0.25, 0.0574], ["O", "4c", 0.0453, 0.25, 0.3212], ["O", "4c", 0.3908, 0.25, 0.7309], ["O", "8d", 0.1723, 0.543, 0.7093]], "relaxed_in": "r²SCAN", "starting_structure": "a calculated one from the Materials Project"}, "ground_state": {"method": "r²SCAN", "program": "our DFT code", "energy_above_hull_meV_per_atom": 0, "band_gap_eV": 4.34, "magnetic_order_without_4f_moments": "none"}, "notes_on_the_results": {"notes": ["With 2% less and more volume (steps of 0.02 in ln V), and the shape and atoms relaxed, the pressure changes by +2.00 and −1.84 GPa, which is a bulk modulus of 96.0 GPa. Each 1% of volume changes a by 0.29%, b by 0.37% and c by 0.33%.", "The r²SCAN gap changes by +65 meV when squeezed and by −67 meV when stretched, so dE/d ln V is −3.30 eV and dE/dP is 34.4 meV per GPa.", "The least direct gap changes by +74 meV when squeezed and by −77 meV when stretched, so its dE/d ln V is −3.76 eV and its dE/dP is 39.2 meV per GPa."]}, "run_times": {"this_property": ["Our DFT code, r²SCAN relaxation in a fixed cell, 6 runs (28 atoms, 108 k-points): from 16 s (2 steps) to 57 s (5 steps) on 16 vCPUs, summing to 3.1 min.", "Our DFT code, r²SCAN single point with band energies, 3 runs (28 atoms, 24 k-points, bands at 29 k-points): 9 to 10 s each on 16 vCPUs (AMD EPYC), summing to 29 s.", "Together these used 57 vCPU-minutes."]}}